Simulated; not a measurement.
{"formula": "AgAlSi3O8", "space_group": "P-1", "property": "orbital make-up of the electronic states", "method": {"name": "r²SCAN, with Löwdin's projections of the states", "program": "our DFT code", "known_error": "In our tests on 61 crystals, our DFT code and VASP agreed within 0.05 eV on a centre and 1 point on a share nine times in ten, but another choice of orbitals often changes a share by 10 to 60% of itself, and typically moves a centre by 0.1 eV, or by 0.3 for an early metal's d and 0.7 for a metal's p."}, "notes": ["Our DFT code projects the states on free atoms' orbitals, made orthogonal by Löwdin's method, and our own script averages over energy, so counts and shares are approximate.", "A shell's centre is the mean energy of the middle 80% of its filled states, over all its element's atoms, and its marks are the means around their 10% and 90% points. Its count includes its share of the bonds, so a formally empty shell has one too.", "What a shell has below the lowest energy that is counted, as in the 2s bands of N, O and F, is left out, so its count can be short.", "Energies are from the valence-band top, and states are counted down to −12 eV. A shell may have gaps between its marks, so its centre is a mean and needn't be a level. Weight in a distant band can pull a mark far out, and the centre too.", "The shares of the highest filled and the lowest empty state are means over any states that are degenerate with them. Those within 0.3 eV can differ, since a flatter band nearby can outweigh that state.", "The remaining notes are on the crystal's structure and ground state.", "r²SCAN puts Cu's and Ag's filled d levels too high, so such a compound's gap is typically 0.8 to 1.5 eV too narrow, and can close."], "caution": "Some of these results are doubtful; see the notes after them.", "structure": {"cell": {"a": 7.18, "b": 7.504, "c": 7.762, "alpha": 114.36, "beta": 108.44, "gamma": 99.65}, "sites": [["Ag", "2i", 0.1583, 0.2852, 0.2653], ["Al", "2i", 0.2044, 0.8412, 0.1758], ["Si", "2i", 0.24, 0.1877, 0.8182], ["Si", "2i", 0.3094, 0.5874, 0.8043], ["Si", "2i", 0.3629, 0.8064, 0.5649], ["O", "2i", 0.0379, 0.1293, 0.8571], ["O", "2i", 0.1804, 0.703, 0.9202], ["O", "2i", 0.2264, 0.339, 0.7166], ["O", "2i", 0.262, 0.9798, 0.6606], ["O", "2i", 0.2812, 0.7174, 0.3182], ["O", "2i", 0.2783, 0.6095, 0.5969], ["O", "2i", 0.3855, 0.0952, 0.3071], ["O", "2i", 0.4433, 0.3113, 0.0425]], "relaxed_in": "r²SCAN", "starting_structure": "a calculated one from the Materials Project"}, "values": {"filled_shells": {"Ag 4d": {"electrons_per_atom": 9.9, "centre_eV": -0.99, "lower_mark_eV": -2.7, "upper_mark_eV": -0.2}, "Al 3p": {"electrons_per_atom": 0.7, "centre_eV": -4.62, "lower_mark_eV": -6.4, "upper_mark_eV": -2.3}, "Si 3p": {"electrons_per_atom": 0.9, "centre_eV": -5.66, "lower_mark_eV": -8.0, "upper_mark_eV": -3.0}, "O 2p": {"electrons_per_atom": 5.2, "centre_eV": -3.85, "lower_mark_eV": -7.5, "upper_mark_eV": -1.7}}, "shares_within_0.3_eV_of_the_valence_band_top_percent": {"Ag 4d": 69, "O 2p": 27, "Si 3p": 1, "the rest": 3}, "shares_within_0.3_eV_of_the_conduction_band_bottom_percent": {"O 2p": 4, "Si 3p": 1, "Al 3p": 1, "Ag 4d": 1, "the rest": 93}, "shares_of_the_highest_filled_state_percent": {"Ag 4d": 65, "O 2p": 32, "the rest": 3}, "shares_of_the_lowest_empty_state_percent": {"O 2p": 2, "Ag 4d": 1, "the rest": 97}}, "ground_state": {"method": "r²SCAN", "program": "our DFT code", "energy_above_hull_meV_per_atom": 16, "magnetic_order": "none"}, "notes_on_the_results": {"notes": ["The rest of the states lies in shells that aren't named, such as most elements' outer s, or in no orbital, as between the atoms. At the conduction-band bottom it is so large that the named shells are a poor description. Most metals' empty p shells aren't projected on, so their neighbours' counts and shares take in part of that weight."]}, "run_times": {"this_property": ["Our DFT code, r²SCAN single point with density of states (26 atoms, 4×4×4 k-mesh, 9×9×9 k-mesh for the density of states): 71 s on 16 vCPUs (AMD EPYC)."]}}